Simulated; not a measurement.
{"reaction": "[Sn(C₃H₂O₄)(H₂O)₂] + C₃H₂O₄²⁻ ⇌ [Sn(C₃H₂O₄)₂]²⁻ + 2 H₂O", "what": "Binding of C₃H₂O₄²⁻, to give Sn(II) with 2 × malonate, at a net charge of −2", "ligand": {"name": "malonate", "as_a_neutral_molecule": "C₃H₄O₄", "SMILES_without_its_movable_protons,_and_with_its_donors_numbered": "[O-:1]C(=[O:2])CC([O-:3])=[O:4]"}, "about": "An equilibrium in water at 25 °C and infinite dilution, of the sort that decides what wet etches, cleans and polishes dissolve and keep in solution. A complex here has one central atom, and is given in its lowest form found, with whatever number of bound waters that has. Ions and ligands are crossed to fill series, so many of these species would really precipitate, polymerise or react further, or form too slowly to be seen, and none of that is considered.", "series": ["Binding of C₃H₂O₄²⁻, to give M(II) with 2 × malonate, at a net charge of −2", "Binding of L, with a charge of −2, to give Sn(II) with 2 × L, at a net charge of −2", "Binding of C₃H₂O₄²⁻, to give Sn(II) with n × malonate, at a net charge of +2 − 2n"], "method": {"solvent": "There are two models of the water, both inside a continuum. The fuller one gives each solute 12 explicit outer waters, beyond any that are bound to its centre. The other has no outer waters. The continuum has no hydrogen bonds, and hydrates small or highly charged ions too weakly, so without outer waters a reaction that neutralises charge is often too favourable by many powers of ten.", "structures": "The learned potential OrbMol-v2, with a cheap continuum and corrections from DFT, searched the number of bound waters, the donors, the protons' places, the shape and the conformation. The lowest forms were then relaxed in B3LYP-D4 by PySCF, in C-PCM water with SMD's radii, with def2-SVP on H to F, def2-TZVP on heavier atoms (less the main groups' f functions), and diffuse functions on N, chalcogens and halogens. They were ranked by their free energy in ωB97M-V, the main method, less 8 kJ/mol for each bound water, which is our estimate of its gain from outer waters. The lowest was given outer waters, as were any close second and any likely form with one or two more bound waters, which may last only among outer ones. The lowest of those was then taken, by that method and the potential's vibrations, or by DFT's own where those were in doubt. It's used in every method. The model with no outer waters uses the form from which that cluster was begun, which needn't be its own lowest. Except under its clusters, a species is described below as it is with no outer waters.", "outer_waters": "The learned potential searched about 250 arrangements of the outer waters on that form, and B3LYP-D4 relaxed the whole of the likeliest cluster in which the solute keeps its protons and ligands. Its vibrations are from one-sided differences of DFT's forces, less the potential's estimate of their anharmonic error. A solute X has the chemical potential of X(H₂O)₁₂, less that of (H₂O)₁₂ at a twelfth of the liquid's concentration. One minimum so stands for the liquid's many arrangements. Bound waters may come off as it relaxes, which leaves more than 12 outer ones, and those further ones are subtracted at water's own chemical potential. The solute's conformation isn't searched again among the waters, so it may keep an inner hydrogen bond that they would really open. A free ligand, or an ion with only water's ligands, usually has the mean of two or three independent searches. Any CCSD(T) value with outer waters is ωB97M-V's, plus what CCSD(T) changes in the reaction without them, in which each proton is for this counted as H₃O⁺ less H₂O. There is none if a species has another form among the waters.", "free_energies": "All methods share the terms for nuclear motion: a rigid rotor with B3LYP-D4's unscaled harmonic vibrations, from differences of its forces, with Grimme's free-rotor entropy for modes under about 100 cm⁻¹. Small imaginary wavenumbers, which waters' nearly free turns often give, count as real. The terms include the spin's multiplicity and the symmetry number, which for a complex and its clusters is that of its donors on the nearest ideal polyhedron, halved if it's chiral and its ligand isn't. A linear complex has the whole molecule's, if that is larger. Other forms, conformers and orbital degeneracy aren't counted. Solutes are at 1 mol/L, and water is the pure liquid.", "energies": "Final energies are single points by PySCF, in the def2-TZVPD basis with density fitting, in SMD's continuum of water at 25 °C, with SMD18's radii for Br and I and at least 2 Å for each metal. Elements past Kr have def2's scalar-relativistic core potentials, and there is no other relativity, no spin–orbit coupling and no counterpoise correction. The second continuum is C-PCM, with 1.2 times the van der Waals radii (1.32 Å for H, and at least 2.4 Å for metals) and no surface tensions. The values in a vacuum are on the same structures. There most ions with two or more negative charges don't bind their last electrons, which only the basis holds in. CCSD(T) is a composite estimate of its basis limit in a vacuum, with ωB97M-V's solvation energy added: Hartree–Fock in quadruple zeta, MP2's correlation extrapolated from triple and quadruple zeta (both by PySCF), and Psi4's DLPNO-CCSD(T) less its local MP2 in triple zeta, with its normal cut-offs, but for a tight one on pairs and looser ones on triples. The bases are jun-cc-pV(n+d)Z for H, B to F and Al to Cl, cc-pwCVnZ for the d block, and aug-cc-pwCVnZ less its highest diffuse shell for the heavier p block, with core potentials from Cu on. The d block's outer cores and the heavier p block's d shells are correlated, and other cores are frozen. On 14 small reactions of ours, the local approximation was 0.014 eV (0.6% of their mean size) from canonical CCSD(T) on average, and at most 0.04 eV (3%), and bound every complex a little too weakly.", "water": "With outer waters, a water molecule's chemical potential is the step from (H₂O)₁₂ to (H₂O)₁₃, by the means of about 16 searches of each. Without them, it's that of one molecule in the continuum, at 55.34 mol/L.", "properties": "Charges, spins and Wiberg's bond orders are of ωB97M-V's orbitals in SMD, in intrinsic atomic orbitals that are built on the free atoms' Hartree–Fock orbitals. The frontier levels are that calculation's too, where the lowest empty one is often a diffuse state, and the dipole is about the centre of mass.", "tests": "Of 464 species that were searched again with twice the starts, 13 came out over 14 kJ/mol lower with outer waters, which is 2.5 powers of ten in a constant, and 13 as much higher. The largest fall was 25 kJ/mol. Of 925 searches of outer waters on ions that had several, 1 ended over 25 kJ/mol above their middle one, or the lower of two. Such a stray is left out, but wouldn't be noticed in a complex with a ligand, which nearly always has only one. In 189 reactions with no outer waters, ωB97M-V/def2-QZVPPD was 2.9 kJ/mol from the main method on average (4.2% of their free energies' mean size). In 189 reactions with no outer waters, ωB97M-V by Psi4 was 0.9 kJ/mol from the main method on average (1.3% of their free energies' mean size).", "runs": "The runs below include those on rival forms, whose warnings needn't apply to the forms that are used."}, "results": [{"model": "with 12 outer waters", "equation": "[Sn(C₃H₂O₄)(H₂O)₂] + C₃H₂O₄²⁻ ⇌ [Sn(C₃H₂O₄)₂]²⁻ + 2 H₂O", "known_error": "Against 553 binding constants that were measured, or follow from measured constants, ωB97M-V's values with 12 outer waters were 2.5 powers of ten off on average (50% of their mean size), with a mean error of +1.8. The other methods' average misses were: PBE0-D3(BJ) 3.3, r²SCAN-D4 2.9, CCSD(T) 2.5 (on 131). Between like-charged cases that differ only in the ion or the ligand, the 2741 changes were off by 67% of their measured mean size, and 92% of the 1754 of a power of ten or more had the right sign. Within one oxidation state, the 2708 changes were off by 67% of their measured mean size, and 92% of the 1736 of a power of ten or more had the right sign. The check of ωB97M-V, whose marks were 2 powers of ten, 50% and 85%, was missed. For the 172 with a ligand that we class, like this one, as binding by two donors, the mean error was +2.3, with a standard deviation of 1.8. For the 9 with this case's charges, the mean error was +1.2, with a standard deviation of 2.5. For the 15 with this ion, the mean error was +0.1, with a standard deviation of 3.9. For the 6 with this ligand, the mean error was +1.2, with a standard deviation of 2.1.", "scatter": "Independent searches of one solute's outer waters scatter by about 6 kJ/mol, which here is a standard deviation of about 1.5 in the value.", "log₁₀ K of binding": {"ωB97M-V": 3.5, "PBE0-D3(BJ)": 3.0, "r²SCAN-D4": 2.5, "CCSD(T)": 4.0}, "agreement": "The 4 methods agree in sign, and span 1.5, or 43% of ωB97M-V's value. They share the structures and the model of the water, whose errors aren't in that spread."}, {"model": "with no outer waters", "equation": "[Sn(C₃H₂O₄)(H₂O)₂] + C₃H₂O₄²⁻ ⇌ [Sn(C₃H₂O₄)₂]²⁻ + 2 H₂O", "known_error": "Against 553 binding constants that were measured, or follow from measured constants, ωB97M-V's values with no outer waters were 9.3 powers of ten off on average (185% of their mean size), with a mean error of +9.3. The other methods' average misses were: PBE0-D3(BJ) 10.0, r²SCAN-D4 10.1, LC-ωPBE-D3(BJ) 10.4, CCSD(T) 9.1 (on 188). Between like-charged cases that differ only in the ion or the ligand, the 2741 changes were off by 121% of their measured mean size, and 93% of the 1754 of a power of ten or more had the right sign. Within one oxidation state, the 2708 changes were off by 120% of their measured mean size, and 93% of the 1736 of a power of ten or more had the right sign. The check of ωB97M-V, whose marks were 2 powers of ten, 50% and 85%, was missed. For the 172 with a ligand that we class, like this one, as binding by two donors, the mean error was +9.8, with a standard deviation of 4.6. For the 9 with this case's charges, the mean error was +9.2, with a standard deviation of 4.6. For the 15 with this ion, the mean error was +10.8, with a standard deviation of 7.8. For the 6 with this ligand, the mean error was +11.8, with a standard deviation of 3.9.", "log₁₀ K of binding": {"ωB97M-V": 11.5, "PBE0-D3(BJ)": 11.1, "r²SCAN-D4": 11.8, "LC-ωPBE-D3(BJ)": 11.9, "CCSD(T)": 11.9}, "agreement": "The 5 methods agree in sign, and span 0.8, or 7% of ωB97M-V's value. They share the structures and the model of the water, whose errors aren't in that spread.", "in_another_continuum": {"ωB97M-V in C-PCM": 16.8}}], "free_energy's_parts_kJ_per_mol": {"ωB97M-V energy in a vacuum": -396.1, "ωB97M-V SMD solvation": 325.2, "B3LYP-D4 nuclear motion, with spin and symmetry": 5.5, "total with no outer waters": -65.4, "ωB97M-V change to the model with outer waters": 45.2, "total with 12 outer waters": -20.2}, "species": [{"species": "[Sn(C₃H₂O₄)(H₂O)₂]", "spin": "singlet", "coordination_number": 4, "shape": "distorted seesaw", "bonds_to_the_centre": [{"donor": "carboxyl O of C₃H₂O₄", "B3LYP-D4_lengths_Å": [2.159, 2.201], "ωB97M-V_bond_orders": [0.47, 0.43]}, {"donor": "H₂O", "B3LYP-D4_lengths_Å": [2.359, 2.719], "ωB97M-V_bond_orders": [0.31, 0.15]}], "ωB97M-V_charges_e": {"Sn": 1.18, "C₃H₂O₄": -1.44, "H₂O, on average": 0.13}, "most_positive_proton": {"on": "O", "ωB97M-V_charge_e": 0.438, "B3LYP-D4_bond_length_Å": 0.973}, "ωB97M-V_levels_eV": {"highest filled": -9.765, "lowest empty": 0.497}, "ωB97M-V_dipole_D": 18.96, "ωB97M-V_SMD_solvation_energy_kJ_per_mol": -184.1, "CCSD_T1_diagnostic": 0.0165, "B3LYP-D4_zero_point_energy_kJ_per_mol": 266.0, "symmetry_number": 0.5, "searched": {"relaxations by the learned potential": 220, "constitutions ranked by DFT": 31, "forms that DFT began to relax": 9}, "forms_compared_with_outer_waters": {"about": "Each is from its own search, and as DFT left it. Their free energies are by ωB97M-V and the learned potential's vibrations, and are unsure by about 10 kJ/mol. ", "forms": [{"form": "[Sn(C₃H₂O₄)(H₂O)₂]", "spin": "singlet", "shape": "seesaw", "donors": {"carboxyl O of C₃H₂O₄": 2, "H₂O": 2}, "free_energy_kJ_per_mol": 0}, {"form": "[Sn(C₃H₂O₄)(H₂O)₃]", "spin": "singlet", "shape": "square pyramidal", "donors": {"carboxyl O of C₃H₂O₄": 2, "H₂O": 3}, "free_energy_kJ_per_mol": 5}]}, "its_clusters_with_outer_waters": [{"hydrogen_bonds_given_to_the_outer_waters": 4, "hydrogen_bonds_taken_from_them": 5, "ωB97M-V_charge_on_them_e": 0.02, "B3LYP-D4_bonds_to_the_centre_Å": {"carboxyl O of C₃H₂O₄": [2.179, 2.282], "H₂O": [2.257, 2.636]}, "ωB97M-V_chemical_potential_less_that_with_no_outer_waters_kJ_per_mol": -3.9}]}, {"species": "C₃H₂O₄²⁻", "spin": "singlet", "ωB97M-V_most_negative_donor's_charge_e": -0.79, "ωB97M-V_levels_eV": {"highest filled": -9.178, "lowest empty": 1.145}, "ωB97M-V_dipole_D": 4.65, "ωB97M-V_SMD_solvation_energy_kJ_per_mol": -908.0, "CCSD_T1_diagnostic": 0.0183, "B3LYP-D4_zero_point_energy_kJ_per_mol": 134.9, "symmetry_number": 1, "searched": {"relaxations by the learned potential": 176, "constitutions ranked by DFT": 1, "forms that DFT began to relax": 2}, "its_clusters_with_outer_waters": [{"hydrogen_bonds_given_to_the_outer_waters": 0, "hydrogen_bonds_taken_from_them": 9, "ωB97M-V_charge_on_them_e": -0.65, "ωB97M-V_chemical_potential_less_that_with_no_outer_waters_kJ_per_mol": -29.5}, {"hydrogen_bonds_given_to_the_outer_waters": 0, "hydrogen_bonds_taken_from_them": 9, "ωB97M-V_charge_on_them_e": -0.65, "ωB97M-V_chemical_potential_less_that_with_no_outer_waters_kJ_per_mol": -34.2}, {"hydrogen_bonds_given_to_the_outer_waters": 0, "hydrogen_bonds_taken_from_them": 9, "ωB97M-V_charge_on_them_e": -0.63, "ωB97M-V_chemical_potential_less_that_with_no_outer_waters_kJ_per_mol": -34.3}]}, {"species": "[Sn(C₃H₂O₄)₂]²⁻", "spin": "singlet", "coordination_number": 4, "shape": "seesaw", "bonds_to_the_centre": [{"donor": "carboxyl O of C₃H₂O₄", "B3LYP-D4_lengths_Å": [2.2, 2.201, 2.339, 2.34], "ωB97M-V_bond_orders": [0.42, 0.42, 0.32, 0.32]}], "ωB97M-V_charges_e": {"Sn": 1.07, "C₃H₂O₄, on average": -1.54}, "ωB97M-V_levels_eV": {"highest filled": -9.013, "lowest empty": 0.953}, "ωB97M-V_dipole_D": 6.56, "ωB97M-V_SMD_solvation_energy_kJ_per_mol": -705.3, "CCSD_T1_diagnostic": 0.0181, "B3LYP-D4_zero_point_energy_kJ_per_mol": 282.0, "symmetry_number": 1.0, "searched": {"relaxations by the learned potential": 308, "constitutions ranked by DFT": 32, "forms that DFT began to relax": 9}, "other_forms": [{"form": "[Sn(C₃H₂O₄)₂(H₂O)]²⁻", "spin": "singlet", "shape": "seesaw", "donors": {"carboxyl O of C₃H₂O₄": 3, "H₂O": 1}, "free_energy_above_it_with_no_outer_waters_kJ_per_mol": {"ωB97M-V": 23.8, "PBE0-D3(BJ)": 24.6, "r²SCAN-D4": 22.6, "LC-ωPBE-D3(BJ)": 27.1}}], "B3LYP-D4_harmonic_wavenumbers_cm⁻¹": "26 29 45 72 77 115 120 131 149 169 172 204 215 277 287 401 408 452 454 563 565 652 653 706 707 816 817 943 946 967 968 973 975 1155 1156 1287 1287 1328 1329 1405 1408 1410 1423 1592 1593 1618 1630 3070 3070 3163 3164", "B3LYP-D4_atoms_Å": "Sn 0.000 0.000 0.000; O 3.221 1.348 2.795; C 2.369 0.661 2.200; O 1.650 1.105 1.237; C 2.144 -0.784 2.655; C 2.141 -1.823 1.540; O 2.926 -2.782 1.595; O 1.289 -1.687 0.578; H 1.150 -0.814 3.132; H 2.896 -1.055 3.403; O -1.023 0.181 1.939; C -1.700 -0.674 2.632; O -2.378 -0.335 3.615; C -1.628 -2.144 2.240; C -2.049 -2.459 0.802; O -1.535 -1.760 -0.141; O -2.852 -3.390 0.606; H -2.229 -2.737 2.937; H -0.574 -2.456 2.336", "its_clusters_with_outer_waters": [{"hydrogen_bonds_given_to_the_outer_waters": 0, "hydrogen_bonds_taken_from_them": 8, "ωB97M-V_charge_on_them_e": -0.53, "B3LYP-D4_bonds_to_the_centre_Å": {"carboxyl O of C₃H₂O₄": [2.206, 2.215, 2.322, 2.373]}, "ωB97M-V_chemical_potential_less_that_with_no_outer_waters_kJ_per_mol": -9.5}], "the_first_cluster's_B3LYP-D4_atoms_Å": "Sn 0.000 0.000 0.000; O 4.105 1.594 0.897; C 3.157 0.812 0.656; O 2.037 1.203 0.187; C 3.343 -0.667 0.973; C 2.784 -1.637 -0.054; O 3.522 -2.507 -0.544; O 1.535 -1.553 -0.371; H 2.808 -0.847 1.922; H 4.405 -0.874 1.137; O 0.284 0.026 2.188; C 0.122 -0.905 3.071; O 0.025 -0.643 4.280; C 0.090 -2.349 2.602; C -1.021 -2.690 1.610; O -1.213 -1.877 0.627; O -1.671 -3.733 1.765; H 0.022 -3.018 3.465; H 1.043 -2.548 2.085; O 1.177 -5.527 0.609; H 0.945 -4.955 -0.168; H 1.545 -6.334 0.221; O -2.122 -3.163 -1.598; H -1.917 -2.639 -0.784; H -2.256 -2.501 -2.293; O 0.591 -3.902 -1.509; H -0.372 -3.733 -1.615; H 0.946 -3.050 -1.170; O 1.405 2.241 3.528; H 1.938 2.817 2.936; H 0.998 1.556 2.956; O -0.382 -2.550 6.226; H -0.229 -1.877 5.521; H -0.324 -2.053 7.055; O 3.061 3.883 1.944; H 2.438 4.193 1.255; H 3.505 3.113 1.510; O 3.390 0.676 4.746; H 2.673 1.223 4.352; H 4.198 0.969 4.268; O 5.588 1.629 3.261; H 5.502 2.588 3.460; H 5.144 1.528 2.390; O 2.996 -4.579 2.527; H 3.816 -4.318 2.056; H 2.378 -4.870 1.820; O 1.343 3.839 -0.281; H 0.395 3.876 -0.081; H 1.589 2.891 -0.155; O 5.319 -3.708 1.136; H 4.776 -3.229 0.464; H 5.735 -4.434 0.648; O 5.071 4.362 3.754; H 4.343 4.391 3.091; H 5.745 4.970 3.413"}], "run_times": ["a search by a learned potential (OrbMol-v2, with a cheap continuum), with single points and forces by B3LYP-D4 in C-PCM water in PySCF, 2 runs (22 to 28 atoms): 466 to 709 s each on 16 vCPUs (AMD EPYC).", "relaxation of the likeliest forms by B3LYP-D4 in C-PCM water, in PySCF (22 atoms): 1,083 s on 8 vCPUs (AMD EPYC).", "a search by a learned potential (OrbMol-v2, with a cheap continuum), with single points by B3LYP-D4 in C-PCM water in PySCF, 2 runs (3 to 9 atoms): 18 to 68 s each on 8 vCPUs (AMD EPYC).", "relaxation of the likeliest forms by B3LYP-D4 in C-PCM water, in PySCF, 2 runs (3 to 9 atoms): 17 to 71 s each on 4 vCPUs (AMD EPYC).", "vibrations by B3LYP-D4 in C-PCM water, in PySCF, 2 runs (3 to 9 atoms): 5 to 139 s each on 4 vCPUs (AMD EPYC).", "def2-TZVPD single points in PySCF, in four functionals in SMD water, and in ωB97M-V also in C-PCM and a vacuum, 7 runs (3 to 22 atoms): 11 to 1,115 s each on 4 vCPUs (AMD EPYC).", "vibrations by B3LYP-D4 in C-PCM water, in PySCF, 3 runs (16 to 22 atoms): 240 to 888 s each on 16 vCPUs (AMD EPYC, Intel Xeon).", "a search for forms with more bound waters by a learned potential (OrbMol-v2, with a cheap continuum), with single points by B3LYP-D4 in C-PCM water in PySCF, 2 runs (19 to 22 atoms): 43 to 73 s each on 8 vCPUs (AMD EPYC, Intel Xeon).", "a search of outer waters by a learned potential (OrbMol-v2, with a cheap continuum), 6 runs (45 to 55 atoms): 715 to 1,301 s each on 32 vCPUs (AMD EPYC, Intel Xeon).", "relaxation with outer waters by B3LYP-D4 in C-PCM water, in PySCF, 6 runs (45 to 55 atoms): 764 to 1,137 s each on 16 vCPUs (AMD EPYC, Intel Xeon).", "def2-TZVPD single points in PySCF, in three functionals in SMD water, 3 runs (52 to 55 atoms): 572 to 956 s each on 32 vCPUs (AMD EPYC).", "vibrations with outer waters by B3LYP-D4 in C-PCM water, in PySCF, 8 runs (45 to 55 atoms): 1,426 to 3,029 s each on 32 vCPUs (AMD EPYC, Intel Xeon).", "def2-TZVPD single points in PySCF, in three functionals in SMD water, 3 runs (45 atoms): 601 to 664 s each on 16 vCPUs (AMD EPYC).", "relaxation of the likeliest forms by B3LYP-D4 in C-PCM water, in PySCF (25 atoms): 1,008 s on 16 vCPUs (AMD EPYC).", "def2-TZVPD single points in PySCF, in four functionals in SMD water, and in ωB97M-V also in C-PCM and a vacuum, 4 runs (19 to 22 atoms): 365 to 716 s each on 8 vCPUs (AMD EPYC)."]}